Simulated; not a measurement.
{"formula": "Bi3B5O12", "space_group": "Pnma", "property": "spin–orbit splittings at the band edges", "method": {"name": "r²SCAN with spin–orbit coupling", "program": "dft", "known_error": "In our tests on 11 semiconductors with no atom heavier than tellurium, r²SCAN's split-off energies were typically 5% under the measured ones (in Carrier and Wei, arXiv:cond-mat/0403409), while its gaps are usually too narrow, and its spin splittings have had only one test against measurement (Sakano et al., arXiv:1205.3005)."}, "notes": ["The bands, and so the gap, were made self-consistent with spin–orbit coupling, with no atom moved.", "The crystal has an inversion, which with time reversal keeps every level twofold, so no band's spins are split.", "Coordinates of k are in the reciprocal axes of the conventional cell.", "The remaining notes are on the crystal's structure and ground state.", "Without spin–orbit coupling, a wide gap in r²SCAN+rVV10 of an oxide of Bi is typically within about 10% of the measured edge of absorption.", "With spin–orbit coupling a gap in r²SCAN+rVV10 is usually too narrow, so it needn't be nearer the real one than the gap without."], "caution": "The crystal's structure or ground state is in some doubt; see the notes after the results.", "structure": {"cell": {"a": 6.524, "b": 7.714, "c": 18.446}, "sites": [["Bi", "4c", 0.0374, 0.25, 0.1857], ["Bi", "8d", 0.0136, 0.5149, 0.5968], ["B", "4c", 0.2043, 0.25, 0.9888], ["B", "4c", 0.3315, 0.25, 0.4812], ["B", "4c", 0.4352, 0.25, 0.6109], ["B", "8d", 0.1285, 0.5954, 0.2313], ["O", "4c", 0.0291, 0.25, 0.0405], ["O", "4c", 0.1378, 0.25, 0.9141], ["O", "4c", 0.1849, 0.25, 0.4265], ["O", "4c", 0.276, 0.25, 0.5532], ["O", "4c", 0.3399, 0.25, 0.1476], ["O", "4c", 0.3789, 0.25, 0.7692], ["O", "8d", 0.1126, 0.5932, 0.1569], ["O", "8d", 0.1488, 0.057, 0.2666], ["O", "8d", 0.1739, 0.5914, 0.5011]], "relaxed_in": "r²SCAN+rVV10", "starting_structure": "a calculated one from the Materials Project"}, "values": {"r²SCAN_gap_without_the_coupling_eV": 3.91, "r²SCAN_gap_with_the_coupling_eV": 3.47, "valence_top_at": "near k = (0.08, 0, 0)", "conduction_bottom_at": "near k = (0, 0.46, 0)", "valence_spin_splitting_meV": 0, "valence_spin_splitting_coefficient_α_eV_Å": 0, "conduction_spin_splitting_meV": 0, "conduction_spin_splitting_coefficient_α_eV_Å": 0}, "ground_state": {"method": "r²SCAN+rVV10", "program": "dft", "energy_above_hull_meV_per_atom": 16, "magnetic_order": "none"}, "notes_on_the_results": {"notes": ["Without the coupling, neither edge is a threefold level that lies clear of the other bands, so no split-off energy is given.", "The remaining notes are on the crystal's structure and ground state.", "The ground state's band edges weren't searched for again with spin–orbit coupling, so its gap with that may be too wide."]}, "run_times": {"this_property": ["r²SCAN single point, 2 runs (80 atoms): 17 s (12 k-points) and 36 s (48 k-points) on 16 vCPUs (AMD EPYC).", "r²SCAN single point with band energies, 3 runs (80 atoms, 12 k-points): from 23 s (bands at 7 k-points) to 51 s (bands at 22 k-points) on 16 vCPUs, summing to 1.7 min.", "r²SCAN+SOC single point with band energies (80 atoms, 12 k-points, with a search for the band edges over many further k-points): 91 s on 16 vCPUs (AMD EPYC).", "Together these used 66 vCPU-minutes."]}}